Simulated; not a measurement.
{"formula": "Rb3Nd2BiSe6", "space_group": "C2/m", "property": "band gap", "method": {"name": "HSE06, without phonons or spin–orbit coupling", "program": "our DFT code", "known_error": "In our tests on 56 compounds of Tl, Pb or Bi, HSE06 without spin–orbit coupling missed the measured gap by 0.5 eV on average, and was usually too wide."}, "notes": ["Spin–orbit coupling, which is left out, may narrow this gap.", "In our tests on 266 insulators with bismuth, it took 0.45 eV off the gap in the median, and up to 1.7.", "HSE06's band edges were sought on its k-mesh, at points where the ground state's bands lie at or near their edges, and where its own levels pointed to a narrower gap. So a place that symmetry doesn't fix is usually taken from those bands, and is only rough.", "Real 4f levels can lie within the gap, and absorb light below it.", "The gap with spin–orbit coupling isn't calculated, since our PAW files with 4f electrons in the core are only scalar-relativistic.", "Coordinates of k are in the reciprocal axes of the conventional cell.", "The remaining notes are on the crystal's structure and ground state.", "Nd is calculated as trivalent, with its 4f electrons held in the core, so their moment and levels are left out. Its PAW file is pslibrary's, regenerated with an added f projector that was set by agreement with VASP."], "structure": {"cell": {"a": 7.49, "b": 12.973, "c": 8.293, "beta": 107.52}, "sites": [["Rb", "2a", 0, 0, 0], ["Rb", "4g", 0, 0.3339, 0], ["Nd", "4h", 0, 0.1667, 0.5], ["Bi", "2d", 0, 0.5, 0.5], ["Se", "4i", 0.2352, 0, 0.7039], ["Se", "8j", 0.2344, 0.3336, 0.7041]], "relaxed_in": "r²SCAN+rVV10", "starting_structure": "a calculated one from the Alexandria database"}, "values": {"band_gap_eV": 3.1, "gap_type": "indirect", "valence_top_at": "near k = (0.13, 0.29, −0.15)", "conduction_bottom_at": "zone-boundary point k = (0, 1, 0)", "least_direct_gap_eV": 3.38, "least_direct_gap_at": "near k = (0.37, 0.35, −0.44)", "band_gap_with_spin_orbit_eV": null}, "ground_state": {"method": "r²SCAN+rVV10", "program": "our DFT code", "energy_above_hull_meV_per_atom": 0, "band_gap_eV": 2.66, "magnetic_order_without_4f_moments": "none"}, "run_times": {"this_property": ["Our DFT code, HSE06 single point with band energies (12 atoms, 3×3×3 k-mesh, bands at 8 k-points): 3.7 min on 16 vCPUs (Intel Xeon)."]}}